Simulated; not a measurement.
{"formula": "RbCeP2S6", "space_group": "P2_1/c", "property": "electric field gradients and quadrupole couplings", "method": {"name": "r²SCAN+rVV10", "program": "dft", "known_error": "In our tests on 74 crystals, none a known magnet or with a U, 83 quadrupole couplings lay typically 10% from the measured ones, but small ones can be far off, and in four salts with nearly degenerate d orbitals Fe's Mössbauer splittings were mostly 1.6 to 3 times too large."}, "notes": ["The gradients are for atoms at rest. Vzz is the tensor's principal value of largest size. A coupling is the size of eQVzz/h, for the isotope's tabulated quadrupole moment Q (Stone, IAEA, INDC(NDS)-0833, 2021). A site's number counts its element's sites in the structure's order.", "Spin–orbit coupling is left out, which can move the gradients at and beside Ce. In our tests it moved some heavy elements' by next to nothing, and Bi's in Bi₂Se₃ by over half.", "The gradients are those of the magnetic state, whose order, uneven filling of the orbitals or slight distortion can give a site a gradient or an asymmetry that the structure's symmetry forbids. Where it makes a site's atoms differ, the largest is given. An NQR line leaves out the hyperfine field of that order, which would split it.", "The remaining notes are on the crystal's structure and ground state.", "r²SCAN leaves the 4f electron of trivalent Ce at the Fermi level, which can make an insulator a metal. A partly filled 4f shell has several states in r²SCAN, and a calculation can end in one that is up to 0.1 eV per atom above the lowest.", "r²SCAN+rVV10 can choose the wrong magnetic order, or give one to a crystal that really has none."], "caution": "The crystal's structure or ground state is in some doubt; see the notes after the results.", "structure": {"cell": {"a": 12.224, "b": 7.477, "c": 11.408, "beta": 108.68}, "sites": [["Rb", "4e", 0.1195, 0.0783, 0.3692], ["Ce", "4e", 0.3556, 0.6047, 0.5998], ["P", "4e", 0.2181, 0.6234, 0.2762], ["P", "4e", 0.3317, 0.0996, 0.758], ["S", "4e", 0.1239, 0.529, 0.3771], ["S", "4e", 0.1386, 0.7148, 0.1036], ["S", "4e", 0.2302, 0.2153, 0.1467], ["S", "4e", 0.333, 0.69, 0.8697], ["S", "4e", 0.4112, 0.1864, 0.9335], ["S", "4e", 0.4471, 0.5208, 0.1874]], "relaxed_in": "r²SCAN+rVV10", "starting_structure": "a guess, made by putting other elements into another crystal's structure, and relaxing or resizing it with learned potentials"}, "values": {"sites": {"Rb": {"Vzz_1e21_V_per_m2": 1.9, "asymmetry": 0.06, "Vzz_axis": "at 89° to its shortest bond (to S)", "isotope": "87Rb", "quadrupole_coupling_size_MHz": 6.12, "highest_NQR_line_MHz": 3.06}, "Ce": {"Vzz_1e21_V_per_m2": null}, "P1": {"Vzz_1e21_V_per_m2": 0.68, "asymmetry": 0.58}, "P2": {"Vzz_1e21_V_per_m2": -1.44, "asymmetry": 0.32}, "S1": {"Vzz_1e21_V_per_m2": 16.8, "asymmetry": 0.23, "isotope": "33S", "quadrupole_coupling_size_MHz": 28.2, "highest_NQR_line_MHz": 14.2}, "S2": {"Vzz_1e21_V_per_m2": 17.3, "asymmetry": 0.2, "isotope": "33S", "quadrupole_coupling_size_MHz": 29.1, "highest_NQR_line_MHz": 14.6}, "S3": {"Vzz_1e21_V_per_m2": 18.5, "asymmetry": 0.27, "isotope": "33S", "quadrupole_coupling_size_MHz": 31.0, "highest_NQR_line_MHz": 15.7}, "S4": {"Vzz_1e21_V_per_m2": 16.3, "asymmetry": 0.31, "isotope": "33S", "quadrupole_coupling_size_MHz": 27.3, "highest_NQR_line_MHz": 13.9}, "S5": {"Vzz_1e21_V_per_m2": 17.3, "asymmetry": 0.29, "isotope": "33S", "quadrupole_coupling_size_MHz": 29.0, "highest_NQR_line_MHz": 14.7}, "S6": {"Vzz_1e21_V_per_m2": 17.4, "asymmetry": 0.33, "isotope": "33S", "quadrupole_coupling_size_MHz": 29.1, "highest_NQR_line_MHz": 14.8}}}, "ground_state": {"method": "r²SCAN+rVV10", "program": "dft", "energy_above_hull_meV_per_atom": 0, "magnetic_order": "ferromagnetic", "kind_of_order_is_decided_in_this_method": false}, "notes_on_the_results": {"notes": ["In 10²¹ V/m², Vzz comes out as +4.24 (asymmetry 0.30) at Ce. That isn't given as a value, since the f shell may be partly filled, and this calculation can't be relied on for which of its orbitals are filled.", "Among the atoms of Rb, Vzz lies along 2 different directions.", "The remaining notes are on the crystal's structure and ground state.", "The magnetic order is undecided, since the lowest states are too close to rank with confidence.", "Beside the open 4f shell of trivalent Ce, the gap in r²SCAN+rVV10 usually opens at the 4f levels, and one of this size was typically a third of HSE06's in our tests."]}, "run_times": {"this_property": ["r²SCAN+rVV10 single point with electric field gradients (40 atoms, 50 k-points, spin-polarised): 33 min on 16 vCPUs (Intel Xeon)."]}}